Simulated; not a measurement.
{"stack_from_the_bottom_up": "NiAl(110) | about 28 O atoms per nm² | NiAl(110)", "subject": "The electrical resistance and the adhesion of a join that holds foreign atoms, such as an etch, a precursor or the air leaves, as at the floor of a via in a chip's wiring.", "series": ["Conductors on both sides of about 28 O atoms per nm² (what changes is the conductor)", "O between two crystals of NiAl(110) (what changes is its amount)"], "method": {"structure": "Plane-wave PAW r²SCAN in our DFT code, at 0 K, with a smooth cutoff centred on 540 eV and no spin–orbit coupling. The slab has 130 atoms and 58 Å², with vacuum beyond it and a dipole correction. Its crystals share one plane lattice, at which each bulk was relaxed along the normal. Each lead's outer planes keep that bulk's spacing, and the upper ones move as one block. The rest was relaxed with 12 k-points in the plane and 0.2 eV of Gaussian smearing, with spin. The candidate forms were ranked without spin, and only the lowest few were tried with it.", "search": "The learned potentials PET-MAD-XS and PET-MAD proposed forms, in 3,195 relaxations and short anneals. Those varied each crystal's translation and twin, the foreign atoms' places, those of a compound's unlike atoms, and the number of each lead's atoms at its face (by whole formula units), which come from or go to its bulk. The first, independent searches ended 0.01, 0.66, 0.91 and 0.98 J/m² over PET-MAD's lowest, and others went on from their forms, so a lower one may well exist. r²SCAN relaxed 13 forms, and the lowest that kept both leads' crystals whole is given, whose start PET-MAD had put 0.04 J/m² over its own. The faces, their orientation and the repeat were chosen, and the foreign atoms were kept at the join and from forming a gas's molecules, so their loss wasn't tried.", "resistance": "Landauer transmission at zero bias between two semi-infinite perfect crystals, from plane-wave PAW DFT in our DFT code, in r²SCAN, PBEsol and LDA, all on one structure. The junction's potential comes from a slab of 230 atoms, with about 15 Å or more of each crystal, k-points that span 38 Å or more, a Gaussian smearing of 0.1 eV and no search for lower electronic states. Each crystal's potential comes from a bulk run of its own. The plane waves fade out smoothly around 540 eV in r²SCAN, 510 eV in PBEsol and 540 eV in LDA. The conductance per area, G, is averaged over the electrons' energies at 300 K, with the atoms at rest, and is summed over 918 inequivalent k-points in r²SCAN, which the program refined. With G₁ and G₂ the perfect crystals' ballistic conductances, the specific resistance is 1/G − (1/G₁ + 1/G₂)/2, a formula that takes the arriving electrons' directions to be randomised. G is both spins' sum, as if they mixed freely in the crystals. 1 fΩ m² is 10⁻¹⁵ Ω m².", "adhesion": "The work of separation is the least that was found for a cut at the join, with the foreign atoms free to take any place on either face, so a fast crack may need more. The leads' atoms only relax after each such move, though that can rebuild a face. None comes from or goes to the bulk on parting, so the faces keep any vacancies of the join. The potentials relaxed 929 partings, and r²SCAN their best 4. Those came from two independent searches, whose works differed by 0.16 J/m² (7.2%). They tried other places for the foreign atoms only in cuts that ran among them or within about a plane of the nearest, though then from any depth, and only relaxed the other cuts. Each half keeps the stack's plane lattice, and was shaken and relaxed by r²SCAN, with no other search for reconstructions. The energies are single points with 30 k-points and 0.15 eV of smearing, extrapolated to none, each with a search for lower electronic states, which tries other magnetic orders in r²SCAN only. PBEsol and RPBE use r²SCAN's structures, scaled evenly to their own mean volume of the two leads."}, "checks_and_errors": {"resistance": "This method missed its lab check. On sharp joins of 27 pairs of elemental metals, the main method differed from the resistances measured in cold, mostly sputtered multilayers by a factor of 1.8 on average, with 16 too high, and several off by over threefold. A magnet counted by a quarter of the sum of its two spins' resistances. Without the 4 pairs that mix most in those samples the mean factor was 1.6. Where two pairs' measurements differ by over 75%, it ordered them rightly 83% of the time. Through a layer of h-BN it was many orders of magnitude under the one measurement, whose transferred sheet may not have been in clean contact. We found no usable measurement for a conducting liner, a residue or a compound's join. As a second code, SIESTA with TBtrans repeated 88 of our smaller junctions in PBEsol, on the same structures and by the same formula. Of those, 53 had a liner or residue, and 81 were drawn at random. It gave no result on 2 more. It hadn't finished 2 more. Our DFT code's whole resistance differed from SIESTA's by a median 1.9%, and by at most 17%.", "adhesion": "Works of adhesion missed our lab check, on 12 similar pairs, nearly all with Cu. Clean cells at 0 K differed from the measurements, most of which were made hot, by 99% of their size on average (10 too high).", "our_tests_of_these_stacks": "In 12 stacks, longer leads with refined k-points moved the resistance by under 4%, but by 9% through graphene. In eight, denser k-points moved the work by under 1%. The structure is far less sure. Nearly tied forms have differed twofold in resistance. In ten such joins a repeat of 1.6 to 2 times the area, with nearly the same amount, changed the resistance by a median 11% and by up to 33%. It changed the work by a median 11% and by up to 43%, except that the weakest join's doubled. Those changes include any misses of the searches. In 12 drawn at random, a search of twice the effort from another seed ended over 0.01 J/m² lower twice and higher twice, by up to 0.09 J/m² (about 4% of a typical work). ", "limits": "A join with foreign atoms is in the lowest form that was found with the conductors' faces free to rearrange, and not as a process would leave it. Leads of one conductor are aligned or twinned, so their clean join has no ordinary grain boundary and little or no resistance, whereas two conductors' has its own. The repeat is too small for wide islands. Semilocal functionals can make an oxide or a halide conduct too well."}, "layers_in_r²SCAN": {"lower NiAl": {"crystal": "CsCl type", "surface_cells": 5, "principal_strains_in_the_plane_percent": [0.0, 0.0], "strain_along_the_normal_percent": 0.0}, "O": {"atoms": {"O": 16}, "atoms_per_nm2": 27.6, "range_of_their_heights_A": 3.13}, "upper NiAl": {"crystal": "CsCl type", "surface_cells": 5, "principal_strains_in_the_plane_percent": [0.0, 0.0], "strain_along_the_normal_percent": 0.0, "least_angle_between_its_closest_rows_and_those_of_the_crystal_below_deg": 0}, "the_conductor's_atoms_at_the_join_beyond_two_perfect_faces": 14}, "resistance": {"by_method": {"r²SCAN": {"specific_resistance_fOhm_m2": 169, "conductance_per_fOhm_m2": 0.005891, "perfect_crystal's_ballistic_conductance_per_fOhm_m2": 1.03, "percent_of_channels_reflected": 99.4, "specific_resistance_by_spin_fOhm_m2": {"up": 297, "down": 391}, "program's_estimate_of_the_k_sum's_error_in_the_conductance_percent": 1.0}, "PBEsol": {"specific_resistance_fOhm_m2": 122, "conductance_per_fOhm_m2": 0.00816, "perfect_crystal's_ballistic_conductance_per_fOhm_m2": 1.03, "percent_of_channels_reflected": 99.2, "specific_resistance_by_spin_fOhm_m2": {"up": 242, "down": 242}, "program's_estimate_of_the_k_sum's_error_in_the_conductance_percent": 1.0}, "LDA": {"specific_resistance_fOhm_m2": 121, "conductance_per_fOhm_m2": 0.008216, "perfect_crystal's_ballistic_conductance_per_fOhm_m2": 1.03, "percent_of_channels_reflected": 99.2, "specific_resistance_by_spin_fOhm_m2": {"up": 242, "down": 242}, "program's_estimate_of_the_k_sum's_error_in_the_conductance_percent": 1.0}}, "range_across_methods_as_percent_of_their_mean": 35.0, "what_it_adds_to_a_via_of_10_by_10_nm_in_r²SCAN_ohm": 1690, "spin": "r²SCAN's resistance is with spin, and with moments of up to 0.5 μB at or near the join. Without spin the same structure has 171 fΩ m² (1% more). PBEsol and LDA lost those moments, which may be an artefact of r²SCAN, so the value without spin is the one to compare across methods.", "r²SCAN_without_spin": {"specific_resistance_fOhm_m2": 171, "conductance_per_fOhm_m2": 0.005819, "perfect_crystal's_ballistic_conductance_per_fOhm_m2": 1.03, "percent_of_channels_reflected": 99.4, "program's_estimate_of_the_k_sum's_error_in_the_conductance_percent": 1.0, "doubts": ["Some of these results are doubtful; see the notes after them."], "notes_on_the_results": {"doubts": ["In r²SCAN: under 1% of the channels pass, so this is tunnelling, for which the method gives only trends and orders of magnitude."]}}}, "adhesion": {"the weakest cut": {"work_of_separation_J_m2": {"r²SCAN": 2.2, "PBEsol": 2.27, "RPBE": 1.52}, "O_atoms_on_each_half": {"lower": 16, "upper": 0}, "outer_layers_of_each_relaxed_half_ending_at_its_face": {"lower": "5 Al + 4 O (over 0.8 Å) / 5 O + 1 Al / 2 Al + 1 O / 1 O", "upper": "5 Al + 5 Ni / 9 Ni + 1 Al / 1 Al"}, "work_functions_of_the_parted_faces_in_r²SCAN_eV": {"lower half": 3.99, "upper half": 4.48}}}, "other_low_forms": [{"r²SCAN_energy_over_the_given_form_J_m2": 0.026, "r²SCAN_specific_resistance_fOhm_m2": 164, "doubts": ["Some of these results are doubtful; see the notes after them."], "notes_on_the_results": {"doubts": ["In r²SCAN: under 1% of the channels pass, so this is tunnelling, for which the method gives only trends and orders of magnitude."]}}, {"r²SCAN_energy_over_the_given_form_J_m2": 0.046, "r²SCAN_specific_resistance_fOhm_m2": 101, "spin": "Unlike the given form's, its transmission has no moments.", "doubts": ["Some of these results are doubtful; see the notes after them."], "notes_on_the_results": {"doubts": ["In r²SCAN: under 1% of the channels pass, so this is tunnelling, for which the method gives only trends and orders of magnitude."]}}], "with_copper_for_comparison": {"Cu(111) | about 28 O atoms per nm² | Cu(111)": {"specific_resistance_fOhm_m2": {"r²SCAN": 71.8, "PBEsol": 53.6, "LAK": 84.1}, "work_of_separation_J_m2": {"r²SCAN": 1.22, "PBEsol": 1.03, "RPBE": 0.43}, "notes": ["On parting, 21 Cu of the leads moved by over 1 Å (up to 3.6), and the work includes whatever that rebuilding gains."]}}, "bonds_and_charges_in_r²SCAN": {"O": {"its_atoms": {"O": {"atoms": 16, "mean_bader_charge_e": -1.75, "mean_hirshfeld_moment_muB": 0.0}}, "their_neighbours": {"O-O": {"shortest_A": 2.42}, "O-Al": {"shortest_A": 1.72, "within_2.24_A": {"for_each_atom": 3.4, "mean_A": 1.85}}, "O-Ni": {"shortest_A": 2.77}}, "the_leads'_atoms_within_its_range_of_heights": {"Al": {"atoms": 6, "mean_bader_charge_e": 2.59, "mean_hirshfeld_moment_muB": 0.0}}, "the_leads'_atoms_that_it_touches_beyond_that_range": {"Al": {"atoms": 8, "mean_bader_charge_e": 2.23, "mean_hirshfeld_moment_muB": 0.0}}}, "the leads' deeper relaxed planes": {"lower NiAl": {"Al": {"atoms": 10, "mean_bader_charge_e": 1.96, "mean_hirshfeld_moment_muB": 0.0}, "Ni": {"atoms": 10, "mean_bader_charge_e": -1.71, "mean_hirshfeld_moment_muB": 0.0}}, "upper NiAl": {"Ni": {"atoms": 10, "mean_bader_charge_e": -1.66, "mean_hirshfeld_moment_muB": 0.0}, "Al": {"atoms": 10, "mean_bader_charge_e": 1.96, "mean_hirshfeld_moment_muB": 0.0}}}, "net_bader_charge_e_per_nm2": {"O": -48.2}}, "notes": ["From the bottom up, the repeat's layers of atoms around the O are 8 Ni + 2 Al / 4 Al / 16 O + 6 Al (over 3.1 Å) / 4 Al / 9 Ni + 1 Al, with 2.0, 2.2, 2.2 and 2.0 Å between their mean heights. The plane there that the fewest bonds between the leads' atoms cross has 4% as many as in the lower crystal, counting a bond as fading from 2.55 to 2.85 Å.", "On parting, 10 Al of the leads moved by over 1 Å (up to 3.0), and the work includes whatever that rebuilding gains.", "In r²SCAN, PBEsol and LDA: under 1% of the channels pass, so this is tunnelling, for which the method gives only trends and orders of magnitude.", "In PBEsol and LDA: some or all of the moments that the run started with faded.", "The largest moment between the leads is 0.5 μB in r²SCAN, 0.0 μB in PBEsol and 0.0 μB in LDA.", "r²SCAN found moments of up to 0.5 μB in the stack and 0.5 μB in the upper half, counting the slab's far faces. The other methods' single points lost them, so those moments may be an artefact of r²SCAN."], "structure": {"about": "The relaxed slab. Its first 20 atoms and its next 20 are perfect crystal, which the lower and the upper lead continue.", "cell_A": [[7.0148, 0.0, 0.0], [2.3382, 8.267, 0.0], [0.0, 0.0, 39.0]], "atoms_A": [["Al", 7.015, 2.48, 8.525], ["Al", 2.338, 5.787, 8.525], ["Al", 2.338, 0.827, 8.525], ["Al", 4.676, 4.133, 8.525], ["Al", 7.015, 7.44, 8.525], ["Ni", 4.676, 1.653, 8.525], ["Ni", 7.015, 4.96, 8.525], ["Ni", 0.0, 0.0, 8.525], ["Ni", 2.338, 3.307, 8.525], ["Ni", 4.676, 6.614, 8.525], ["Al", 5.846, 0.827, 6.5], ["Al", 1.169, 4.133, 6.5], ["Al", 3.507, 7.44, 6.5], ["Al", 3.507, 2.48, 6.5], ["Al", 5.846, 5.787, 6.5], ["Ni", 3.507, 0.0, 6.5], ["Ni", 5.846, 3.307, 6.5], ["Ni", 8.184, 6.614, 6.5], ["Ni", 1.169, 1.653, 6.5], ["Ni", 3.507, 4.96, 6.5], ["Ni", 4.055, 8.212, 29.049], ["Ni", 4.055, 3.251, 29.049], ["Ni", 6.393, 6.558, 29.049], ["Ni", 6.393, 1.598, 29.049], ["Ni", 1.717, 4.905, 29.049], ["Al", 4.055, 0.771, 29.049], ["Al", 6.393, 4.078, 29.049], ["Al", 8.731, 7.385, 29.049], ["Al", 1.717, 2.425, 29.049], ["Al", 4.055, 5.731, 29.049], ["Ni", 2.886, 1.598, 31.074], ["Ni", 5.224, 4.905, 31.074], ["Ni", 7.562, 8.212, 31.074], ["Ni", 7.562, 3.251, 31.074], ["Ni", 2.886, 6.558, 31.074], ["Al", 5.224, 2.425, 31.074], ["Al", 7.562, 5.731, 31.074], ["Al", 0.548, 0.771, 31.074], ["Al", 2.886, 4.078, 31.074], ["Al", 5.224, 7.385, 31.074], ["Al", 7.278, 7.62, 16.607], ["Al", 3.505, 2.542, 14.627], ["Al", 2.376, 5.416, 16.559], ["Al", 1.218, 1.339, 19.263], ["Al", 6.369, 3.279, 21.024], ["Ni", 5.139, 2.307, 23.028], ["Ni", 8.185, 6.657, 14.488], ["Ni", 3.538, 7.496, 14.458], ["Ni", 5.945, 8.234, 14.514], ["Ni", 5.877, 3.298, 14.464], ["Al", 2.339, 5.798, 12.574], ["Al", 2.307, 0.802, 12.656], ["Al", 4.69, 4.125, 12.539], ["Al", 7.036, 7.463, 12.559], ["Al", 7.032, 2.476, 12.6], ["Ni", 7.032, 4.96, 12.491], ["Ni", 6.99, 0.012, 12.491], ["Ni", 2.342, 3.3, 12.514], ["Ni", 4.723, 6.583, 12.512], ["Ni", 4.671, 1.665, 12.567], ["Al", 1.179, 4.128, 10.522], ["Al", 3.509, 7.441, 10.54], ["Al", 3.512, 2.473, 10.55], ["Al", 5.854, 5.786, 10.526], ["Al", 5.839, 0.832, 10.533], ["Ni", 5.862, 3.299, 10.546], ["Ni", 8.19, 6.612, 10.54], ["Ni", 1.174, 1.647, 10.572], ["Ni", 3.508, 4.961, 10.543], ["Ni", 3.493, 0.008, 10.571], ["Ni", 7.489, 3.134, 23.16], ["Ni", 7.415, 8.075, 23.076], ["Al", 2.844, 3.945, 22.963], ["Al", 5.883, 5.759, 14.587], ["Ni", 1.719, 4.865, 25.038], ["Ni", 3.992, 8.24, 25.084], ["Ni", 4.042, 3.257, 25.076], ["Ni", 6.412, 6.533, 25.055], ["Ni", 6.377, 1.589, 25.073], ["Al", 4.074, 5.735, 24.95], ["Al", 4.037, 0.762, 24.986], ["Al", 6.369, 4.075, 24.978], ["Al", 8.711, 7.371, 24.951], ["Al", 1.697, 2.395, 25.045], ["Ni", 2.88, 6.557, 26.996], ["Ni", 2.888, 1.589, 27.034], ["Ni", 5.221, 4.906, 27.012], ["Ni", 7.557, 8.202, 27.013], ["Ni", 7.551, 3.261, 27.034], ["Al", 5.218, 7.379, 27.023], ["Al", 5.221, 2.42, 27.044], ["Al", 7.561, 5.728, 27.034], ["Al", 0.531, 0.771, 27.058], ["Al", 2.882, 4.08, 27.036], ["O", 6.912, 7.696, 20.377], ["Ni", 7.488, 5.614, 22.977], ["Al", 3.099, 6.889, 18.834], ["Al", 8.073, 4.55, 19.324], ["O", 1.98, 5.889, 19.906], ["O", 1.806, 0.004, 17.923], ["O", 8.963, 7.187, 17.245], ["Al", 5.46, 2.073, 18.295], ["Al", 5.751, 7.993, 18.786], ["O", 1.257, 4.365, 17.582], ["O", 5.258, 2.256, 20.032], ["Al", 5.815, 6.298, 21.087], ["O", 2.869, 1.159, 19.824], ["O", 6.311, 6.57, 17.693], ["Ni", 2.774, 1.462, 23.127], ["Al", 4.143, 1.2, 21.047], ["Ni", 1.158, 1.759, 14.601], ["O", 7.16, 1.752, 17.681], ["O", 4.716, 6.618, 19.694], ["O", 3.644, 5.456, 17.8], ["O", 5.63, 3.688, 17.602], ["O", 0.886, 2.934, 20.017], ["O", 0.2, 0.051, 19.908], ["Al", 5.296, 5.283, 18.365], ["Ni", 3.525, 5.026, 14.44], ["O", 4.534, 0.735, 17.723], ["Ni", 5.191, 4.763, 22.985], ["Ni", 2.774, 6.444, 23.073], ["Ni", 1.203, 4.196, 14.576], ["Ni", 5.917, 0.823, 14.613], ["O", 6.37, 4.866, 19.934], ["Al", 0.707, 0.314, 16.538], ["Al", 7.157, 3.33, 16.6], ["Ni", 0.411, 0.642, 23.039], ["Al", 8.611, 7.29, 21.021], ["Ni", 5.061, 7.29, 23.13]]}, "run_times": ["r²SCAN relaxation of a bulk crystal, in our DFT code (2 atoms): 10 s on 8 vCPUs (AMD EPYC).", "r²SCAN relaxation of the bulk crystals on their common plane lattice, in our DFT code (2 atoms): 14 s on 8 vCPUs (AMD EPYC).", "search for the stack's forms with the learned potentials PET-MAD-XS and PET-MAD, 10 runs (126 to 134 atoms): 1,537 to 6,742 s each on 16 vCPUs (AMD EPYC, Intel Xeon).", "r²SCAN relaxation of the stack, in our DFT code, 15 runs (130 to 134 atoms): 13 to 39 s each on one H200.", "r²SCAN single point of a strained bulk crystal, in our DFT code (2 atoms): 20 s on 8 vCPUs (AMD EPYC).", "r²SCAN single point, in our DFT code, 8 runs (51 to 130 atoms): 36 to 154 s each on one H200.", "search for the weakest cut with the learned potentials PET-MAD-XS and PET-MAD, 2 runs (130 atoms): 601 to 639 s each on 16 vCPUs (AMD EPYC).", "r²SCAN relaxation of one of the parted halves, in our DFT code, 9 runs (50 to 80 atoms): 9 to 20 s each on one H200.", "PBEsol relaxation of a bulk crystal, in our DFT code (2 atoms): 11 s on 8 vCPUs (AMD EPYC).", "PBEsol single point, in our DFT code, 3 runs (51 to 130 atoms): 12 to 26 s each on one H200.", "RPBE relaxation of a bulk crystal, in our DFT code (2 atoms): 12 s on 8 vCPUs (AMD EPYC).", "RPBE single point, in our DFT code, 3 runs (51 to 130 atoms): 13 to 29 s each on one H200.", "r²SCAN transmission in our DFT code, 6 runs (230 atoms): 96 to 731 s each on one H200.", "PBEsol transmission in our DFT code, 2 runs (230 atoms): 155 to 647 s each on one H200.", "LDA transmission in our DFT code, 2 runs (230 atoms): 180 to 775 s each on one H200.", "r²SCAN transmission in our DFT code, 2 runs (230 atoms): 92 to 401 s each on one H100."]}